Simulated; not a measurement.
{"material": "amorphous Ti₀.₉Sc₀.₁O₁.₉₅ on Ge", "family": "amorphous insulators on silicon, germanium and other cubic channels", "design": {"channel": "Ge", "host": "Ti", "guest": "Sc", "share": 0.1, "nitrogen": 0}, "what": "one periodic stack of amorphous Ti₀.₉Sc₀.₁O₁.₉₅ and Ge(001), with two interfaces", "formula": "Sc4Ti39Ge88O100", "method": "A stack is periodic, with two abrupt interfaces on Ge(001), and has no native oxide, interlayer, hydrogen or fixed charge. The insulator has just enough extra anions to take the electrons of the faces' cut bonds. The insulator was melted and quenched between the faces by the learned potential PET-MAD, with every mass set to 25 u, under restraints that keep the channel whole, its back bonds free of anions, the anions apart and the film unpolarised. Then r²SCAN relaxed it for up to about eight steps at one k-point, with the channel's inner planes held, and lined up the two sides by the potentials at their atoms. The insulator's edges are medians over 6 cells of the glass alone, which PET-MAD quenched and r²SCAN relaxed. They are from PBE0 with 1/ε∞ of exact exchange, in one snapshot of PET-MAD's zero-point and 300 K vibrations. The channel's edges are HSE06's at r²SCAN's lattice, with the valence edge raised as spin–orbit coupling raises r²SCAN's. The code is our DFT code, but for the channel's lattice and spin–orbit shift and the glass's ε∞, which are VASP's.", "check_against_measurements": {"summary": "This method failed its check, against internal photoemission from one group on 12 channels and photoemission from seven groups on silicon. Between channels, a change in the insulator's conduction edge over the channel's valence edge was 0.68 eV off (root mean square), where 0.5 was allowed and predicting no change gives 0.70. A change of insulator was 0.69 eV off for electrons, against 0.64, and 0.87 for holes, against 0.92. Without silica, both were about twice as far off as predicting no change. Against internal photoemission, the conduction edges of insulators other than silica lay 0.5 eV too low on silicon, on average, and 0.5 eV too high on germanium. Barriers for holes were 0.7 eV too high on average, and Al₂O₃'s and HfO₂'s on silicon 0.9 to 2.3 eV too high. Nine of the alloy channels weren't compared, SiGe among them. The channel's gap, which the barrier for electrons subtracts, is unchecked, as are the density, the permittivity and the bonds.", "properties": {}}, "caveats": ["The potential feels no long-range field, and it sets where the ions near the interface end up, and so the interface's dipole. Melting eight pairs again in r²SCAN moved their mean barriers by up to 0.7 eV, and the standard errors leave that out.", "A stack has a gap if r²SCAN gives it over 0.3 eV at its one k-point. The others are averaged in, and the mean is unsound if they are the majority.", "By our own rule, a cell is partly crystallised if its cations' strongest Bragg peak is over half a perfect crystal's. Glassy ones have 0.15 to 0.4 of it, and some lie between.", "The hybrid's gaps of these glasses can miss those of real films by about 2 eV either way. Silica's is 9.9 eV against a measured 8.9 (Afanas'ev and Stesmans, 2000)."], "this_stack": {"electron_barrier_ev": 0.926, "hole_barrier_ev": 3.228, "r2scan_gap_at_one_k_point_ev": 0.2}, "mean_of_all_stacks": {"electron_barrier_ev": 1.274, "hole_barrier_ev": 2.876, "percent_with_a_gap": 90.0}, "partly_crystallised": false, "strongest_bragg_peak_of_the_cations": 0.227, "mean_atom_of_the_channel_faces": {"bonds_to_insulator_anions": 2.062, "bonds_to_insulator_cations": 0.0, "bonds_along_the_face": 0.0, "share_with_under_four_bonds": 0.062}, "largest_force_left_ev_angstrom": 0.075, "quench_ps": 13.8, "structure_from_learned_potential": {"lattice_angstrom": [[11.361, 0.0, 0.0], [0.0, 11.361, 0.0], [0.0, 0.0, 31.513]], "sites_fractional": [["Ge", 0.0065, 0.0281, 0.4501], ["Ge", 0.2366, 0.2133, 0.462], ["Ge", 0.9899, 0.4637, 0.444], ["Ge", 0.2537, 0.7855, 0.4637], ["Ge", 0.4875, 0.9782, 0.4621], ["Ge", 0.7747, 0.2709, 0.443], ["Ge", 0.5033, 0.5126, 0.4447], ["Ge", 0.7412, 0.6988, 0.4568], ["Ge", 0.1381, 0.3528, 0.4038], ["Ge", 0.3797, 0.1194, 0.4112], ["Ge", 0.1246, 0.883, 0.4098], ["Ge", 0.3535, 0.6359, 0.4104], ["Ge", 0.6225, 0.3752, 0.403], ["Ge", 0.8762, 0.1263, 0.3999], ["Ge", 0.6315, 0.8656, 0.4155], ["Ge", 0.8804, 0.6167, 0.4045], ["Ge", 0.0022, 0.2502, 0.3576], ["Ge", 0.2521, 0.0012, 0.3628], ["Ge", 0.0028, 0.7531, 0.3631], ["Ge", 0.2453, 0.4998, 0.3621], ["Ge", 0.4957, 0.2455, 0.3621], ["Ge", 0.7434, 0.993, 0.3632], ["Ge", 0.4996, 0.7511, 0.3653], ["Ge", 0.7507, 0.5009, 0.3591], ["Ge", 0.125, 0.125, 0.3154], ["Ge", 0.375, 0.375, 0.3154], ["Ge", 0.125, 0.625, 0.3154], ["Ge", 0.375, 0.875, 0.3154], ["Ge", 0.625, 0.125, 0.3154], ["Ge", 0.875, 0.375, 0.3154], ["Ge", 0.625, 0.625, 0.3154], ["Ge", 0.875, 0.875, 0.3154], ["Ge", 0.0, 0.0, 0.2704], ["Ge", 0.25, 0.25, 0.2704], ["Ge", 0.0, 0.5, 0.2704], ["Ge", 0.25, 0.75, 0.2704], ["Ge", 0.5, 0.0, 0.2704], ["Ge", 0.75, 0.25, 0.2704], ["Ge", 0.5, 0.5, 0.2704], ["Ge", 0.75, 0.75, 0.2704], ["Ge", 0.125, 0.375, 0.2253], ["Ge", 0.375, 0.125, 0.2253], ["Ge", 0.125, 0.875, 0.2253], ["Ge", 0.375, 0.625, 0.2253], ["Ge", 0.625, 0.375, 0.2253], ["Ge", 0.875, 0.125, 0.2253], ["Ge", 0.625, 0.875, 0.2253], ["Ge", 0.875, 0.625, 0.2253], ["Ge", 0.0, 0.25, 0.1803], ["Ge", 0.25, 0.0, 0.1803], ["Ge", 0.0, 0.75, 0.1803], ["Ge", 0.25, 0.5, 0.1803], ["Ge", 0.5, 0.25, 0.1803], ["Ge", 0.75, 0.0, 0.1803], ["Ge", 0.5, 0.75, 0.1803], ["Ge", 0.75, 0.5, 0.1803], ["Ge", 0.125, 0.125, 0.1352], ["Ge", 0.375, 0.375, 0.1352], ["Ge", 0.125, 0.625, 0.1352], ["Ge", 0.375, 0.875, 0.1352], ["Ge", 0.625, 0.125, 0.1352], ["Ge", 0.875, 0.375, 0.1352], ["Ge", 0.625, 0.625, 0.1352], ["Ge", 0.875, 0.875, 0.1352], ["Ge", 0.9983, 0.0014, 0.087], ["Ge", 0.2609, 0.2451, 0.089], ["Ge", 0.002, 0.4964, 0.0898], ["Ge", 0.2496, 0.7521, 0.0871], ["Ge", 0.5047, 0.9947, 0.0874], ["Ge", 0.7592, 0.2454, 0.0884], ["Ge", 0.4963, 0.5016, 0.0902], ["Ge", 0.754, 0.7509, 0.0886], ["Ge", 0.1363, 0.3756, 0.0472], ["Ge", 0.3851, 0.1197, 0.0403], ["Ge", 0.1226, 0.8757, 0.0398], ["Ge", 0.3693, 0.6178, 0.0428], ["Ge", 0.6299, 0.3794, 0.0493], ["Ge", 0.8717, 0.1163, 0.0371], ["Ge", 0.638, 0.8778, 0.0399], ["Ge", 0.8798, 0.6243, 0.0447], ["Ge", 0.0375, 0.2318, 0.0024], ["Ge", 0.2387, 0.0149, 0.9936], ["Ge", 0.0075, 0.7314, 0.995], ["Ge", 0.2194, 0.5198, 0.9954], ["Ge", 0.535, 0.2415, 0.0026], ["Ge", 0.704, 0.0271, 0.9806], ["Ge", 0.5233, 0.7191, 0.0025], ["Ge", 0.742, 0.5087, 0.0012], ["O", 0.495, 0.1951, 0.8054], ["Ti", 0.2308, 0.1115, 0.5561], ["Ti", 0.7949, 0.5408, 0.701], ["Ti", 0.8967, 0.067, 0.8955], ["O", 0.1635, 0.2677, 0.87], ["O", 0.3955, 0.3973, 0.8721], ["O", 0.6383, 0.0203, 0.8104], ["O", 0.9298, 0.8419, 0.7832], ["Ti", 0.6207, 0.7968, 0.7432], ["Ti", 0.198, 0.7948, 0.6596], ["O", 0.1401, 0.2447, 0.5595], ["O", 0.9305, 0.1703, 0.6909], ["O", 0.2281, 0.3512, 0.4893], ["O", 0.7356, 0.4573, 0.5688], ["O", 0.9259, 0.7721, 0.9495], ["Ti", 0.0558, 0.5753, 0.7035], ["O", 0.5492, 0.7389, 0.6931], ["O", 0.3174, 0.3708, 0.629], ["O", 0.1766, 0.8146, 0.8664], ["O", 0.6758, 0.7637, 0.6125], ["O", 0.6316, 0.6116, 0.9784], ["O", 0.5572, 0.004, 0.9574], ["O", 0.5567, 0.027, 0.5093], ["O", 0.7706, 0.656, 0.8885], ["O", 0.5529, 0.2989, 0.6416], ["O", 0.2346, 0.5003, 0.5625], ["Ti", 0.9165, 0.3749, 0.9219], ["O", 0.8068, 0.4466, 0.9556], ["O", 0.0611, 0.0292, 0.8938], ["Sc", 0.2148, 0.4278, 0.8908], ["O", 0.0142, 0.6505, 0.8204], ["O", 0.2338, 0.5761, 0.8504], ["Ti", 0.5144, 0.3427, 0.9033], ["O", 0.6986, 0.9153, 0.7217], ["Ti", 0.1671, 0.714, 0.8223], ["O", 0.0102, 0.096, 0.6125], ["Ti", 0.3938, 0.5814, 0.8302], ["O", 0.1619, 0.8468, 0.7764], ["O", 0.8146, 0.5543, 0.811], ["O", 0.6509, 0.8233, 0.9149], ["O", 0.7921, 0.3851, 0.7117], ["O", 0.0601, 0.386, 0.7136], ["O", 0.8431, 0.3977, 0.864], ["O", 0.8637, 0.3843, 0.4663], ["O", 0.1177, 0.6308, 0.9779], ["O", 0.592, 0.2096, 0.8838], ["Ti", 0.8506, 0.6968, 0.7816], ["Ti", 0.4965, 0.3595, 0.7912], ["O", 0.16, 0.9409, 0.6474], ["O", 0.3264, 0.7049, 0.7958], ["O", 0.3399, 0.0161, 0.7587], ["Ti", 0.1667, 0.1598, 0.8305], ["O", 0.8332, 0.2965, 0.6249], ["O", 0.4774, 0.3157, 0.9579], ["O", 0.7261, 0.6613, 0.7391], ["O", 0.6942, 0.1511, 0.7049], ["Sc", 0.4565, 0.0123, 0.8119], ["O", 0.5503, 0.5073, 0.8125], ["Ti", 0.3784, 0.2214, 0.6386], ["O", 0.7206, 0.8011, 0.7982], ["O", 0.2121, 0.7182, 0.6058], ["O", 0.4626, 0.9362, 0.87], ["O", 0.809, 0.1068, 0.8462], ["Ti", 0.2021, 0.9583, 0.8899], ["Ti", 0.1352, 0.4074, 0.5323], ["O", 0.6491, 0.2205, 0.5674], ["Ti", 0.2903, 0.5447, 0.6139], ["Ti", 0.6911, 0.3422, 0.6019], ["Ti", 0.7888, 0.8775, 0.6044], ["Ti", 0.8054, 0.0317, 0.705], ["Sc", 0.6011, 0.6443, 0.9114], ["O", 0.8096, 0.6678, 0.5045], ["O", 0.0657, 0.4078, 0.8045], ["O", 0.722, 0.1789, 0.483], ["Sc", 0.8816, 0.5369, 0.5383], ["O", 0.2279, 0.1821, 0.6651], ["O", 0.1694, 0.5589, 0.7474], ["O", 0.275, 0.0464, 0.8477], ["O", 0.1385, 0.1287, 0.9792], ["O", 0.0271, 0.3394, 0.9617], ["O", 0.7906, 0.9728, 0.6479], ["Ti", 0.0285, 0.965, 0.7623], ["O", 0.9464, 0.9697, 0.4971], ["O", 0.2999, 0.1278, 0.5059], ["O", 0.6771, 0.5472, 0.6594], ["O", 0.2688, 0.4638, 0.948], ["O", 0.0313, 0.4745, 0.8915], ["O", 0.485, 0.8547, 0.772], ["Ti", 0.9704, 0.4939, 0.8372], ["Ti", 0.924, 0.3272, 0.6812], ["Ti", 0.687, 0.1036, 0.5315], ["O", 0.8611, 0.897, 0.8637], ["O", 0.4365, 0.6048, 0.6212], ["O", 0.3757, 0.8759, 0.4788], ["Ti", 0.9647, 0.0088, 0.5544], ["O", 0.1871, 0.5249, 0.6598], ["O", 0.6744, 0.3261, 0.8109], ["Ti", 0.0586, 0.0573, 0.6686], ["O", 0.0517, 0.3168, 0.6387], ["O", 0.2859, 0.96, 0.9422], ["O", 0.9259, 0.5173, 0.6672], ["O", 0.0419, 0.5091, 0.4946], ["Ti", 0.7949, 0.9495, 0.8099], ["O", 0.9298, 0.6118, 0.7382], ["O", 0.0747, 0.7251, 0.683], ["O", 0.9824, 0.3943, 0.5592], ["O", 0.8955, 0.1603, 0.5482], ["O", 0.8926, 0.2126, 0.9149], ["O", 0.8584, 0.0362, 0.7639], ["O", 0.2749, 0.3313, 0.7189], ["O", 0.091, 0.1527, 0.466], ["O", 0.1764, 0.7562, 0.5113], ["Ti", 0.0967, 0.7645, 0.5631], ["O", 0.4636, 0.7503, 0.951], ["Ti", 0.9699, 0.2512, 0.5883], ["O", 0.3576, 0.1273, 0.5946], ["Ti", 0.7071, 0.464, 0.8407], ["O", 0.3456, 0.435, 0.7908], ["Ti", 0.5751, 0.249, 0.6972], ["O", 0.5372, 0.3598, 0.7368], ["O", 0.2279, 0.2234, 0.7817], ["O", 0.0058, 0.6454, 0.564], ["Ti", 0.3219, 0.8419, 0.7561], ["O", 0.1384, 0.0678, 0.725], ["O", 0.8056, 0.9933, 0.9383], ["O", 0.0506, 0.0636, 0.8059], ["O", 0.4705, 0.6572, 0.8696], ["O", 0.9689, 0.9544, 0.7004], ["Ti", 0.579, 0.6664, 0.6443], ["Ti", 0.5021, 0.8944, 0.9216], ["O", 0.4351, 0.1637, 0.6936], ["Ti", 0.8138, 0.7982, 0.9073], ["O", 0.6037, 0.6205, 0.462], ["Ti", 0.1967, 0.4111, 0.7657], ["O", 0.3109, 0.8016, 0.7019], ["O", 0.7653, 0.9765, 0.5594], ["O", 0.1301, 0.9828, 0.552], ["O", 0.6211, 0.4647, 0.8937], ["Ti", 0.1828, 0.3558, 0.6698], ["O", 0.9515, 0.8605, 0.5839], ["Ti", 0.6586, 0.1743, 0.834], ["Ti", 0.2765, 0.1496, 0.73], ["O", 0.674, 0.1808, 0.9858]]}, "structure_after_r2scan": {"lattice_angstrom": [[11.361, 0.0, 0.0], [0.0, 11.361, 0.0], [0.0, 0.0, 31.513]], "sites_fractional": [["Ge", 0.0103, 0.0301, 0.4485], ["Ge", 0.2364, 0.2195, 0.4604], ["Ge", 0.9861, 0.4653, 0.4436], ["Ge", 0.2471, 0.7847, 0.463], ["Ge", 0.4795, 0.9735, 0.4594], ["Ge", 0.7714, 0.2746, 0.4442], ["Ge", 0.5038, 0.5174, 0.4469], ["Ge", 0.7378, 0.6978, 0.4565], ["Ge", 0.1336, 0.3543, 0.4035], ["Ge", 0.3783, 0.121, 0.4109], ["Ge", 0.1238, 0.883, 0.4086], ["Ge", 0.3483, 0.6338, 0.412], ["Ge", 0.6201, 0.3806, 0.4038], ["Ge", 0.8734, 0.1289, 0.4015], ["Ge", 0.6273, 0.8642, 0.4149], ["Ge", 0.8777, 0.6185, 0.4045], ["Ge", 0.0004, 0.2485, 0.3575], ["Ge", 0.253, 0.0017, 0.3621], ["Ge", 0.0019, 0.7521, 0.362], ["Ge", 0.2446, 0.4988, 0.3619], ["Ge", 0.4971, 0.2466, 0.3618], ["Ge", 0.7431, 0.9934, 0.3629], ["Ge", 0.4966, 0.7465, 0.3657], ["Ge", 0.7516, 0.5002, 0.3587], ["Ge", 0.125, 0.125, 0.3154], ["Ge", 0.375, 0.375, 0.3154], ["Ge", 0.125, 0.625, 0.3154], ["Ge", 0.375, 0.875, 0.3154], ["Ge", 0.625, 0.125, 0.3154], ["Ge", 0.875, 0.375, 0.3154], ["Ge", 0.625, 0.625, 0.3154], ["Ge", 0.875, 0.875, 0.3154], ["Ge", 0.0, 0.0, 0.2704], ["Ge", 0.25, 0.25, 0.2704], ["Ge", 0.0, 0.5, 0.2704], ["Ge", 0.25, 0.75, 0.2704], ["Ge", 0.5, 0.0, 0.2704], ["Ge", 0.75, 0.25, 0.2704], ["Ge", 0.5, 0.5, 0.2704], ["Ge", 0.75, 0.75, 0.2704], ["Ge", 0.125, 0.375, 0.2253], ["Ge", 0.375, 0.125, 0.2253], ["Ge", 0.125, 0.875, 0.2253], ["Ge", 0.375, 0.625, 0.2253], ["Ge", 0.625, 0.375, 0.2253], ["Ge", 0.875, 0.125, 0.2253], ["Ge", 0.625, 0.875, 0.2253], ["Ge", 0.875, 0.625, 0.2253], ["Ge", 0.0, 0.25, 0.1803], ["Ge", 0.25, 0.0, 0.1803], ["Ge", 0.0, 0.75, 0.1803], ["Ge", 0.25, 0.5, 0.1803], ["Ge", 0.5, 0.25, 0.1803], ["Ge", 0.75, 0.0, 0.1803], ["Ge", 0.5, 0.75, 0.1803], ["Ge", 0.75, 0.5, 0.1803], ["Ge", 0.125, 0.125, 0.1352], ["Ge", 0.375, 0.375, 0.1352], ["Ge", 0.125, 0.625, 0.1352], ["Ge", 0.375, 0.875, 0.1352], ["Ge", 0.625, 0.125, 0.1352], ["Ge", 0.875, 0.375, 0.1352], ["Ge", 0.625, 0.625, 0.1352], ["Ge", 0.875, 0.875, 0.1352], ["Ge", 0.9969, 0.0019, 0.0872], ["Ge", 0.2591, 0.2472, 0.0896], ["Ge", 0.0002, 0.4982, 0.0908], ["Ge", 0.2478, 0.7526, 0.0878], ["Ge", 0.5032, 0.9953, 0.088], ["Ge", 0.7579, 0.2461, 0.0891], ["Ge", 0.4943, 0.5032, 0.0911], ["Ge", 0.751, 0.7528, 0.0894], ["Ge", 0.1325, 0.377, 0.0481], ["Ge", 0.383, 0.1217, 0.041], ["Ge", 0.1204, 0.8757, 0.0401], ["Ge", 0.3638, 0.6163, 0.0433], ["Ge", 0.6274, 0.3808, 0.0504], ["Ge", 0.8675, 0.1164, 0.0376], ["Ge", 0.6344, 0.8781, 0.0402], ["Ge", 0.8754, 0.6248, 0.0459], ["Ge", 0.0321, 0.2329, 0.005], ["Ge", 0.2342, 0.0187, 0.9956], ["Ge", 0.0013, 0.7326, 0.9968], ["Ge", 0.212, 0.5202, 0.9961], ["Ge", 0.5297, 0.2462, 0.0041], ["Ge", 0.7004, 0.0327, 0.9841], ["Ge", 0.5171, 0.7216, 0.0053], ["Ge", 0.736, 0.5117, 0.0029], ["O", 0.4892, 0.2, 0.8094], ["Ti", 0.2403, 0.1258, 0.5553], ["Ti", 0.7909, 0.547, 0.7003], ["Ti", 0.8884, 0.071, 0.8976], ["O", 0.1518, 0.2696, 0.8713], ["O", 0.3909, 0.3883, 0.8736], ["O", 0.6326, 0.0259, 0.8125], ["O", 0.9242, 0.8452, 0.7847], ["Ti", 0.6146, 0.8061, 0.7421], ["Ti", 0.1921, 0.7962, 0.6607], ["O", 0.147, 0.2561, 0.5619], ["O", 0.928, 0.1773, 0.6923], ["O", 0.2254, 0.3558, 0.4897], ["O", 0.7295, 0.4483, 0.5668], ["O", 0.9157, 0.7766, 0.9522], ["Ti", 0.0501, 0.5805, 0.7053], ["O", 0.5452, 0.7482, 0.6919], ["O", 0.3166, 0.3796, 0.6309], ["O", 0.1742, 0.8193, 0.868], ["O", 0.6784, 0.773, 0.6118], ["O", 0.6238, 0.6137, 0.9808], ["O", 0.5496, 0.0079, 0.9615], ["O", 0.5486, 0.0226, 0.5072], ["O", 0.7596, 0.6621, 0.8909], ["O", 0.5547, 0.3051, 0.6427], ["O", 0.2337, 0.5089, 0.5629], ["Ti", 0.9122, 0.3796, 0.9237], ["O", 0.8006, 0.4514, 0.9567], ["O", 0.0529, 0.0287, 0.8969], ["Sc", 0.2116, 0.4297, 0.8905], ["O", 0.013, 0.6556, 0.8235], ["O", 0.2328, 0.5818, 0.8511], ["Ti", 0.5109, 0.3439, 0.9056], ["O", 0.6941, 0.9236, 0.7207], ["Ti", 0.1626, 0.7207, 0.8235], ["O", 0.0158, 0.1023, 0.6154], ["Ti", 0.39, 0.5929, 0.83], ["O", 0.1564, 0.8536, 0.7776], ["O", 0.808, 0.565, 0.8133], ["O", 0.6412, 0.8288, 0.9184], ["O", 0.7844, 0.3901, 0.7097], ["O", 0.0554, 0.3943, 0.7141], ["O", 0.8367, 0.4066, 0.8659], ["O", 0.8599, 0.3888, 0.4682], ["O", 0.1084, 0.6294, 0.9793], ["O", 0.5906, 0.2095, 0.8877], ["Ti", 0.8394, 0.703, 0.7817], ["Ti", 0.4901, 0.3636, 0.7943], ["O", 0.1586, 0.9441, 0.6502], ["O", 0.3224, 0.715, 0.7965], ["O", 0.3348, 0.0238, 0.7607], ["Ti", 0.1592, 0.1646, 0.831], ["O", 0.8344, 0.2958, 0.624], ["O", 0.4703, 0.3234, 0.9601], ["O", 0.7219, 0.6709, 0.7383], ["O", 0.692, 0.1563, 0.7048], ["Sc", 0.4523, 0.0169, 0.8145], ["O", 0.5434, 0.5137, 0.8146], ["Ti", 0.3778, 0.23, 0.6403], ["O", 0.7118, 0.8085, 0.7976], ["O", 0.2025, 0.7186, 0.607], ["O", 0.4557, 0.9448, 0.8732], ["O", 0.804, 0.1116, 0.8472], ["Ti", 0.1956, 0.9635, 0.8921], ["Ti", 0.1351, 0.4149, 0.5319], ["O", 0.6426, 0.21, 0.5684], ["Ti", 0.2868, 0.5524, 0.6147], ["Ti", 0.6897, 0.3335, 0.6005], ["Ti", 0.7929, 0.8831, 0.6028], ["Ti", 0.8047, 0.0365, 0.7047], ["Sc", 0.5908, 0.6517, 0.9146], ["O", 0.8076, 0.6663, 0.5042], ["O", 0.0608, 0.4143, 0.8063], ["O", 0.7249, 0.1809, 0.4854], ["Sc", 0.8743, 0.5282, 0.535], ["O", 0.2268, 0.1896, 0.6669], ["O", 0.1635, 0.5668, 0.7494], ["O", 0.2657, 0.0524, 0.8499], ["O", 0.1337, 0.1314, 0.9812], ["O", 0.0184, 0.3403, 0.9639], ["O", 0.7978, 0.977, 0.647], ["Ti", 0.0221, 0.9691, 0.7634], ["O", 0.9527, 0.9662, 0.4956], ["O", 0.3093, 0.1444, 0.5059], ["O", 0.6731, 0.5603, 0.6595], ["O", 0.259, 0.4647, 0.948], ["O", 0.0275, 0.4772, 0.8926], ["O", 0.4803, 0.8624, 0.7716], ["Ti", 0.9655, 0.5009, 0.8388], ["Ti", 0.9194, 0.3317, 0.6806], ["Ti", 0.6753, 0.0972, 0.5298], ["O", 0.8495, 0.9009, 0.8653], ["O", 0.4318, 0.6155, 0.6218], ["O", 0.3675, 0.8761, 0.4784], ["Ti", 0.9764, 0.0107, 0.5508], ["O", 0.1845, 0.5332, 0.6614], ["O", 0.6659, 0.3339, 0.8154], ["Ti", 0.0611, 0.0645, 0.6698], ["O", 0.0502, 0.3249, 0.6397], ["O", 0.2822, 0.9644, 0.9438], ["O", 0.9216, 0.5252, 0.6673], ["O", 0.039, 0.5119, 0.494], ["Ti", 0.7884, 0.9562, 0.8113], ["O", 0.9231, 0.611, 0.7401], ["O", 0.0679, 0.7318, 0.6855], ["O", 0.9818, 0.3949, 0.5583], ["O", 0.9126, 0.1604, 0.5476], ["O", 0.8857, 0.217, 0.9161], ["O", 0.8514, 0.0403, 0.7648], ["O", 0.2707, 0.3402, 0.7206], ["O", 0.0969, 0.1487, 0.468], ["O", 0.1681, 0.7564, 0.511], ["Ti", 0.0875, 0.7528, 0.5627], ["O", 0.4559, 0.7546, 0.9541], ["Ti", 0.9775, 0.2537, 0.5883], ["O", 0.362, 0.1366, 0.5962], ["Ti", 0.7001, 0.4743, 0.8442], ["O", 0.3399, 0.4422, 0.7928], ["Ti", 0.5752, 0.2571, 0.6985], ["O", 0.5342, 0.3616, 0.7402], ["O", 0.224, 0.2311, 0.7833], ["O", 0.9953, 0.6359, 0.5648], ["Ti", 0.3158, 0.8502, 0.7566], ["O", 0.1352, 0.0766, 0.7271], ["O", 0.7971, 0.9985, 0.9396], ["O", 0.0427, 0.068, 0.8074], ["O", 0.4623, 0.6634, 0.8716], ["O", 0.9669, 0.9616, 0.7028], ["Ti", 0.5766, 0.6774, 0.6431], ["Ti", 0.4914, 0.9016, 0.9257], ["O", 0.4341, 0.1735, 0.6954], ["Ti", 0.8031, 0.8044, 0.9099], ["O", 0.5972, 0.6291, 0.4657], ["Ti", 0.1915, 0.4183, 0.7671], ["O", 0.3047, 0.8039, 0.7031], ["O", 0.7647, 0.9801, 0.558], ["O", 0.138, 0.0006, 0.5511], ["O", 0.6131, 0.4711, 0.896], ["Ti", 0.1808, 0.3648, 0.6709], ["O", 0.9576, 0.8623, 0.5817], ["Ti", 0.6531, 0.1804, 0.8371], ["Ti", 0.2734, 0.1576, 0.7316], ["O", 0.6668, 0.1867, 0.9863]]}, "definitions": "The barrier for holes is the channel's valence edge less the insulator's, and that for electrons is the insulator's conduction edge less the channel's. By our own rule, the glass's valence edge passes over one filled level for every 20 anions, which in oxides usually puts it 0.2 to 0.7 eV under the highest, and with nitrogen can put it further. Its conduction edge passes over up to as many empty levels that are spread over fewer than ten atoms.", "run_times": ["r²SCAN and HSE06 on the channel's crystal in our DFT code (8 atoms): 44 s on 16 vCPUs (Intel Xeon).", "melt, quench and vibrations of the glass with PET-MAD, 6 runs (106 atoms): 1,578 to 1,669 s each on 4 vCPUs (AMD EPYC).", "r²SCAN relaxation of the glass in our DFT code, 6 runs (106 atoms): 140 to 824 s each on 16 vCPUs (AMD EPYC, Intel Xeon).", "levels of the glass in our DFT code, once with HSE06 and twice with dielectric-dependent PBE0, 6 runs (106 atoms): 296 to 1,146 s each on 16 vCPUs (AMD EPYC, Intel Xeon).", "melt and quench of the insulator on the channel with PET-MAD, 10 runs (231 atoms): 574 to 2,072 s each on 16 vCPUs (AMD EPYC, Intel Xeon).", "r²SCAN relaxation of the stack in our DFT code, 10 runs (231 atoms): 263 to 1,031 s each on 16 vCPUs (AMD EPYC, Intel Xeon)."]}